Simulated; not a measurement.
{"formula": "Pd9CuAu2", "space_group": "P4/mmm", "property": "electric field gradients and quadrupole couplings", "method": {"name": "r²SCAN", "program": "dft", "known_error": "In our tests on 74 crystals, none a known magnet or with a U, 83 quadrupole couplings lay typically 10% from the measured ones, but small ones can be far off, and in four salts with nearly degenerate d orbitals Fe's Mössbauer splittings were mostly 1.6 to 3 times too large."}, "notes": ["Spin–orbit coupling is left out, which can move the gradients at and beside Au. In our tests it moved some heavy elements' by next to nothing, and Bi's in Bi₂Se₃ by over half.", "The gradients are those of the magnetic state, whose order, uneven filling of the orbitals or slight distortion can give a site a gradient or an asymmetry that the structure's symmetry forbids."], "caution": "Some of these results are doubtful; see the notes after them.", "structure": {"cell": {"a": 3.93, "c": 11.722}, "sites": [["Pd", "1a", 0, 0, 0], ["Pd", "2e", 0, 0.5, 0.5], ["Pd", "2g", 0, 0, 0.3281], ["Pd", "4i", 0, 0.5, 0.1572], ["Cu", "1c", 0.5, 0.5, 0], ["Au", "2h", 0.5, 0.5, 0.329]], "relaxed_in": "r²SCAN", "starting_structure": "a calculated one from the Alexandria database"}, "values": {"sites": null}, "ground_state": {"method": "r²SCAN", "program": "dft", "energy_above_hull_meV_per_atom": 1, "magnetic_order": "ferromagnetic", "kind_of_order_is_decided_in_this_method": false}, "notes_on_the_results": {"notes": ["The gradients are for atoms at rest. Vzz is the tensor's principal value of largest size, in 10²¹ V/m², and η its asymmetry. C_Q is the size of eQVzz/h, for ¹⁹⁷Au, which has spin 3/2 and Q = +547 mb (Stone, IAEA, INDC(NDS)-0833, 2021). A site's number counts its element's sites in the structure's order. None is given as a value, since a gradient at Au didn't settle.", "The gradient at Au didn't settle, since its Vzz of about +0.12 changes by 0.16 on a coarser mesh of k-points.", "Vzz at other sites: Pd1 +1.94, Pd2 +2.78, Pd3 +2.83, Pd4 +2.41, Cu −0.23.", "At another element's site that isn't called unsure, a coarser mesh of k-points may change the gradient by up to a quarter, or by 0.04 × 10²¹ V/m² where it is small.", "The remaining notes are on the crystal's structure and ground state.", "DFT often gives a metal weak moments that the real one lacks, so this one's may not be real."]}, "run_times": {"this_property": ["r²SCAN single point with electric field gradients, 2 runs (12 atoms, spin-polarised, 800 eV cutoff): 93 s (486 k-points) and 2.1 min (1,014 k-points) on 16 vCPUs (AMD EPYC)."]}}